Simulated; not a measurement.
{"formula": "NiIrO4", "space_group": "P2/c", "property": "a calculation that gave no result", "of": {"calculation": "magnetocrystalline anisotropy", "settings": {"functional": "r2SCAN", "self-consistent": false}}, "method": {"name": "magnetocrystalline anisotropy, for the crystal as relaxed in r²SCAN+U (U = 2.4 eV on Ni)", "program": "dft"}, "notes": ["The remaining notes are on the crystal's structure and ground state.", "The ground state's two gaps alone don't show whether spin–orbit coupling has inverted the bands.", "The magnetic orders were compared without spin–orbit coupling, which is strong on Ir, and can change which is lowest.", "r²SCAN+U can choose the wrong magnetic order, or give one to a crystal that really has none."], "caution": "The crystal's structure or ground state is in some doubt; see the notes after the results.", "structure": {"cell": {"a": 4.424, "b": 5.559, "c": 5.026, "beta": 91.23}, "sites": [["Ni", "2e", 0, 0.1499, 0.25], ["Ir", "2f", 0.5, 0.6599, 0.25], ["O", "4g", 0.2407, 0.1172, 0.5914], ["O", "4g", 0.2712, 0.3916, 0.0707]], "relaxed_in": "r²SCAN+U (U = 2.4 eV on Ni)", "starting_structure": "a calculated one from the Open Quantum Materials Database"}, "ground_state": {"method": "r²SCAN+U", "program": "dft", "energy_above_hull_meV_per_atom": 39, "magnetic_order": "antiferromagnetic"}, "notes_on_the_results": {"notes": ["The anisotropy is not settled, since r²SCAN loses the gap that the crystal has in its ground state; and since the spins' response to spin–orbit coupling could not be solved in second variation. The finest k-mesh has 180 points, with a smearing of 0.1 eV.", "The remaining notes are on the crystal's structure and ground state.", "The crystal's relaxation began in space group P-1 with 12 atoms in the primitive cell, and ended within 0.03 Å of the higher symmetry of space group P2/c.", "The crystal lies 39 meV per atom above another structure of this formula, one from OQMD in space group Cmmm.", "The crystal has moments on Ir, which has no U, and in our tests on such compounds so narrow a gap in r²SCAN+U was typically a seventh of HSE06's."]}, "run_times": {"this_calculation": ["r²SCAN single point with force-theorem magnetic anisotropy, stopped by an error (24 atoms, 64 k-points, spin-polarised): 48 s on 16 vCPUs (AMD EPYC).", "r²SCAN single point, 2 runs (24 atoms, spin-polarised): 24 s (64 k-points) and 43 s (180 k-points) on 16 vCPUs (AMD EPYC).", "pymatgen, Ewald sums of magnetic dipoles: 1 s on 4 vCPUs (AMD EPYC).", "Together these used 31 vCPU-minutes."]}}